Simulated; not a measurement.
{"formula": "SrS", "space_group": "Fm-3m", "property": "the electronic and static permittivities, Born charges and optical vibrations at Γ", "method": {"name": "the dielectric response, starting from the crystal as relaxed in revPBE+D3", "program": "our DFT code", "run_in": "revPBE+D3", "as_run": ["Our DFT code calculated the response to a field and the vibrations at Γ by perturbation theory in revPBE+D3, for the relaxed crystal."], "by_quantity": ["birefringence: revPBE+D3, of the electrons alone, at long wavelengths; in size", "refractive index: revPBE+D3, of the electrons alone, at long wavelengths"], "in_general": "Perturbation theory gives the electronic permittivity and, except in most magnets, the Born charges. Where it can't take the ground state's functional, another stands in. Harmonic vibrations give the ions' part. Against measurements, r²SCAN's electronic permittivity was typically 5% off (HSE06's 2%), at worst 31% high or 66% low, and the top frequency 3%. Across 120 crystals, r²SCAN's static permittivity was typically 4% off below 20, and 21% above. Our DFT code gives the electrons' response and force constants. A repeat uses VASP. Our own scripts take slopes where runs give only forces or Berry phases, impose symmetry and sum rules, find the modes, and apply Gonze and Lee's formulas."}, "notes": ["Our DFT code calculated the response to a field and the vibrations at Γ by perturbation theory in revPBE+D3, for the relaxed crystal."], "values": {"electronic_permittivity": 4.64, "static_permittivity": 10.9, "refractive_index": 2.153, "birefringence": 0, "lowest_optical_vibration_at_Γ_in_cm⁻¹": 190, "highest_vibration_at_Γ_without_the_longitudinal_shift_in_cm⁻¹": 190, "highest_vibration_at_Γ_with_the_longitudinal_shift_in_cm⁻¹": 291}, "structure": {"cell": {"a": 5.975}, "sites": [["Sr", "4a", 0, 0, 0], ["S", "4b", 0.5, 0.5, 0.5]], "relaxed_in": "revPBE+D3", "starting_structure": "a measured one from the Crystallography Open Database"}, "notes_on_the_results": {"notes": ["Electronic permittivity ε∞, with the ions held: 4.64. Well below the gap and above the vibrations, the mean gives a refractive index of 2.153.", "Born charges in e, as means over directions: Sr +2.40, S −2.40.", "Static permittivity, with the ions free and the cell held: 10.9. The ions' part comes from the vibration at 190 cm⁻¹, whose kinetic energy is 73% S and 27% Sr.", "Optical vibrations at Γ, without the longitudinal shift, in cm⁻¹: 190* (×3). Those marked * are infrared-active. With the field that a long polar wave brings, the highest frequency in any direction is 291 cm⁻¹."]}, "run_times": {"this_calculation": ["Our DFT code, revPBE+D3 DFPT Γ-point phonons, permittivity and Born charges with their ground state (2 atoms, 7×7×7 k-mesh, 8×8×8 k-mesh for the field's response in a reduced basis): 7 s on 4 vCPUs (Intel Xeon)."]}}